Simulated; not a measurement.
{"formula": "CaPtAu", "space_group": "Imma", "property": "Bader charges", "method": {"name": "r²SCAN, with Bader's analysis of the density", "program": "our DFT code", "known_error": "In our tests on over 100 crystals, our DFT code's and VASP's mean charges of an element differed by 0.01 e in the median, and by about 0.3 e at most, in perchlorates, where our DFT code's match a calculation with all the electrons."}, "notes": ["A Bader charge is not an oxidation state: in a salt it's usually smaller, and in an alloy it also counts how the atoms share the space.", "Our own script averages the atoms' charges, and gives any maximum of the density on a bond between two like atoms of a non-metal or metalloid to those atoms.", "Electrons between the atoms, as in an electride, count as an atom's unless the density has a maximum there.", "The values leave out spin–orbit coupling."], "values": {"mean_charges_e": {"Ca": 1.42, "Pt": -0.82, "Au": -0.6}, "mean_basin_volumes_Å3": {"Ca": 13.5, "Pt": 23.4, "Au": 22.4}}, "structure": {"cell": {"a": 5.494, "b": 5.564, "c": 7.755}, "sites": [["Ca", "4e", 0, 0.25, 0.629], ["Pt", "4a", 0, 0, 0], ["Au", "4c", 0.25, 0.25, 0.25]], "relaxed_in": "r²SCAN", "starting_structure": "a calculated one from the Alexandria database"}, "ground_state": {"method": "r²SCAN", "program": "our DFT code", "energy_above_hull_meV_per_atom": 49, "magnetic_order": "none"}, "run_times": {"this_property": ["Our DFT code, r²SCAN single point with Bader charges (6 atoms, 9×9×9 k-mesh): 18 s on 4 vCPUs (AMD EPYC)."]}}